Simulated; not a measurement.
{"material": "amorphous Ga₀.₆Ge₀.₄O₁.₂₄N₀.₃₁ on GaN", "family": "amorphous insulators on GaN and silicon carbide", "design": {"channel": "GaN", "host": "Ga", "guest": "Ge", "share": 0.4, "nitrogen": 0.2}, "what": "one periodic stack of amorphous Ga₀.₆Ge₀.₄O₁.₂₄N₀.₃₁ and GaN(0001), with two interfaces", "formula": "Ga150Ge20H18N136O70", "method": "Quenched from the melt with the learned potential PET-MAD, and partly relaxed in r²SCAN with the channel's inner planes held. The barriers use this stack's line-up, HSE06 edges for the channel, and dielectric-dependent PBE0 edges for the vibrating glass. The channel is two mirrored halves, whose backs are capped with hydrogen and face each other across a gap.", "check_against_measurements": {"summary": "Barriers for holes were compared with 18 photoemission values from three groups, mostly of simple oxides on GaN. A change of insulator within one group's values was 0.63 eV off, against 1.03 eV for predicting no change, but among the metal oxides alone it was hardly better than predicting no change. Barriers for electrons failed the same check (1.6 eV off, no better than no change), and oxynitrides, the interface's own dipole and the other properties are unchecked.", "properties": {"barrier for holes": {"bar": "missed, with an error in a change of 0.63 eV, where 0.5 was allowed and predicting no change gives 1.03", "least_change_taken_as_resolved": "0.65 eV"}}, "failed": {"barrier for electrons": "an error in a change of 1.63 eV, against a bar of 0.50 and 1.60 for predicting no change"}}, "known_limit": "Against 12 measured cases on GaN and SiC, ten of this method's conduction edges were within about 0.8 eV, as often high as low. MgO's was about 3 eV too low, and that of an oxide of Al and Ti 1.5 eV too high. So a change in the barrier for electrons between insulators was no better than predicting none.", "caveats": ["By our own rule, a cell is partly crystallised if its cations' strongest Bragg peak is over half a perfect crystal's. Glassy ones have 0.15 to 0.4 of it, and some lie between.", "The hybrid's gaps of these glasses can miss those of real films by about 2 eV either way. Silica's is 9.9 eV against a measured 8.9 (Afanas'ev and Stesmans, 2000), and MgO's barriers on GaN are 2.3 eV for holes and 0.1 for electrons, against a measured 1.2 and 2.8 (Supardan and colleagues, 2019)."], "against_photoemission": "This very pair wasn't compared. In the check's Ga₂O₃ on GaN, the insulator's conduction edge over the channel's valence edge is 0.38 eV below one group's measured value, and the barrier for holes is within 0.1 eV of one group's measured value. Nitrogen moves the valence edge, and this design may miss by another amount.", "quench_ps": 13.8, "partly_crystallised": false, "strongest_bragg_peak_of_the_cations": 0.313, "barriers_ev": {"electrons": -0.043, "holes": 1.135}, "r2scan_gap_at_one_k_point_ev": 1.509, "largest_force_left_ev_angstrom": 0.075, "structure_from_learned_potential": {"lattice_angstrom": [[9.567, 5.524, 0.0], [-9.567, 5.524, 0.0], [0.0, 0.0, 47.318]], "sites_fractional": [["Ga", 0.0065, 0.5014, 0.5946], ["Ga", 0.1697, 0.832, 0.5942], ["Ga", 0.9991, 0.9939, 0.5929], ["Ga", 0.1632, 0.3294, 0.5909], ["Ga", 0.3369, 0.6632, 0.595], ["Ga", 0.334, 0.1647, 0.5905], ["Ga", 0.4998, 0.4953, 0.5932], ["Ga", 0.6688, 0.831, 0.5953], ["Ga", 0.5006, 0.9982, 0.5939], ["Ga", 0.6695, 0.3334, 0.5906], ["Ga", 0.8342, 0.6646, 0.5913], ["Ga", 0.8341, 0.1625, 0.593], ["N", 0.1726, 0.6666, 0.5803], ["N", 0.3336, 0.9973, 0.5791], ["N", 0.1643, 0.162, 0.5789], ["N", 0.3334, 0.4963, 0.5794], ["N", 0.5014, 0.8299, 0.5805], ["N", 0.5005, 0.3324, 0.578], ["N", 0.6651, 0.664, 0.5797], ["N", 0.8331, 0.9947, 0.5794], ["N", 0.6701, 0.1659, 0.5789], ["N", 0.8401, 0.5, 0.5793], ["N", 0.0021, 0.8305, 0.5792], ["N", 0.9979, 0.3324, 0.5796], ["Ga", 0.1679, 0.6668, 0.5389], ["Ga", 0.3335, 0.9989, 0.5382], ["Ga", 0.1659, 0.1655, 0.5378], ["Ga", 0.3338, 0.5002, 0.5383], ["Ga", 0.5, 0.8326, 0.5391], ["Ga", 0.5001, 0.3339, 0.5374], ["Ga", 0.666, 0.6669, 0.5384], ["Ga", 0.8326, 0.9987, 0.5384], ["Ga", 0.667, 0.1661, 0.5381], ["Ga", 0.8351, 0.5002, 0.5381], ["Ga", 0.0008, 0.8334, 0.5381], ["Ga", 0.9989, 0.3333, 0.5383], ["N", 0.0, 0.5, 0.5245], ["N", 0.1667, 0.8333, 0.5245], ["N", 0.0, 0.0, 0.5245], ["N", 0.1667, 0.3333, 0.5245], ["N", 0.3333, 0.6667, 0.5245], ["N", 0.3333, 0.1667, 0.5245], ["N", 0.5, 0.5, 0.5245], ["N", 0.6667, 0.8333, 0.5245], ["N", 0.5, 0.0, 0.5245], ["N", 0.6667, 0.3333, 0.5245], ["N", 0.8333, 0.6667, 0.5245], ["N", 0.8333, 0.1667, 0.5245], ["Ga", 0.0, 0.5, 0.4832], ["Ga", 0.1667, 0.8333, 0.4832], ["Ga", 0.0, 0.0, 0.4832], ["Ga", 0.1667, 0.3333, 0.4832], ["Ga", 0.3333, 0.6667, 0.4832], ["Ga", 0.3333, 0.1667, 0.4832], ["Ga", 0.5, 0.5, 0.4832], ["Ga", 0.6667, 0.8333, 0.4832], ["Ga", 0.5, 0.0, 0.4832], ["Ga", 0.6667, 0.3333, 0.4832], ["Ga", 0.8333, 0.6667, 0.4832], ["Ga", 0.8333, 0.1667, 0.4832], ["N", 0.1667, 0.6667, 0.4697], ["N", 0.3333, 1.0, 0.4697], ["N", 0.1667, 0.1667, 0.4697], ["N", 0.3333, 0.5, 0.4697], ["N", 0.5, 0.8333, 0.4697], ["N", 0.5, 0.3333, 0.4697], ["N", 0.6667, 0.6667, 0.4697], ["N", 0.8333, 1.0, 0.4697], ["N", 0.6667, 0.1667, 0.4697], ["N", 0.8333, 0.5, 0.4697], ["N", 0.0, 0.8333, 0.4697], ["N", 1.0, 0.3333, 0.4697], ["Ga", 0.1667, 0.6667, 0.4283], ["Ga", 0.3333, 1.0, 0.4283], ["Ga", 0.1667, 0.1667, 0.4283], ["Ga", 0.3333, 0.5, 0.4283], ["Ga", 0.5, 0.8333, 0.4283], ["Ga", 0.5, 0.3333, 0.4283], ["Ga", 0.6667, 0.6667, 0.4283], ["Ga", 0.8333, 1.0, 0.4283], ["Ga", 0.6667, 0.1667, 0.4283], ["Ga", 0.8333, 0.5, 0.4283], ["Ga", 0.0, 0.8333, 0.4283], ["Ga", 1.0, 0.3333, 0.4283], ["N", 0.0, 0.5, 0.4148], ["N", 0.1667, 0.8333, 0.4148], ["N", 0.0, 0.0, 0.4148], ["N", 0.1667, 0.3333, 0.4148], ["N", 0.3333, 0.6667, 0.4148], ["N", 0.3333, 0.1667, 0.4148], ["N", 0.5, 0.5, 0.4148], ["N", 0.6667, 0.8333, 0.4148], ["N", 0.5, 0.0, 0.4148], ["N", 0.6667, 0.3333, 0.4148], ["N", 0.8333, 0.6667, 0.4148], ["N", 0.8333, 0.1667, 0.4148], ["Ga", 0.0, 0.5, 0.3734], ["Ga", 0.1667, 0.8333, 0.3734], ["Ga", 0.0, 0.0, 0.3734], ["Ga", 0.1667, 0.3333, 0.3734], ["Ga", 0.3333, 0.6667, 0.3734], ["Ga", 0.3333, 0.1667, 0.3734], ["Ga", 0.5, 0.5, 0.3734], ["Ga", 0.6667, 0.8333, 0.3734], ["Ga", 0.5, 0.0, 0.3734], ["Ga", 0.6667, 0.3333, 0.3734], ["Ga", 0.8333, 0.6667, 0.3734], ["Ga", 0.8333, 0.1667, 0.3734], ["N", 0.1667, 0.6667, 0.3599], ["N", 0.3333, 1.0, 0.3599], ["N", 0.1667, 0.1667, 0.3599], ["N", 0.3333, 0.5, 0.3599], ["N", 0.5, 0.8333, 0.3599], ["N", 0.5, 0.3333, 0.3599], ["N", 0.6667, 0.6667, 0.3599], ["N", 0.8333, 1.0, 0.3599], ["N", 0.6667, 0.1667, 0.3599], ["N", 0.8333, 0.5, 0.3599], ["N", 0.0, 0.8333, 0.3599], ["N", 1.0, 0.3333, 0.3599], ["H", 0.3333, 1.0, 0.3383], ["H", 0.1667, 0.1667, 0.3383], ["H", 0.3333, 0.5, 0.3383], ["H", 0.5, 0.8333, 0.3383], ["H", 0.6667, 0.6667, 0.3383], ["H", 0.6667, 0.1667, 0.3383], ["H", 0.8333, 0.5, 0.3383], ["H", 0.0, 0.8333, 0.3383], ["H", 1.0, 0.3333, 0.3383], ["Ga", 0.0054, 0.5015, 0.0006], ["Ga", 0.1697, 0.8333, 0.0027], ["Ga", 0.0029, 0.9942, 0.9978], ["Ga", 0.1653, 0.3268, 0.0008], ["Ga", 0.3331, 0.6624, 0.0023], ["Ga", 0.3365, 0.1708, 0.9996], ["Ga", 0.5045, 0.497, 0.0008], ["Ga", 0.6661, 0.8344, 0.9986], ["Ga", 0.5042, 0.0023, 0.9997], ["Ga", 0.6707, 0.3383, 0.0006], ["Ga", 0.8375, 0.6694, 0.0013], ["Ga", 0.8322, 0.1671, 0.9974], ["N", 0.1695, 0.6656, 0.015], ["N", 0.3373, 0.0027, 0.013], ["N", 0.1643, 0.1613, 0.014], ["N", 0.3354, 0.4942, 0.0133], ["N", 0.5006, 0.8329, 0.0135], ["N", 0.5041, 0.3346, 0.0147], ["N", 0.6694, 0.67, 0.0132], ["N", 0.835, 0.9998, 0.011], ["N", 0.67, 0.17, 0.0136], ["N", 0.84, 0.5042, 0.0137], ["N", 0.0014, 0.832, 0.0146], ["N", 0.9993, 0.3313, 0.0134], ["Ga", 0.1665, 0.666, 0.0557], ["Ga", 0.3347, 0.0013, 0.0546], ["Ga", 0.1661, 0.1654, 0.0547], ["Ga", 0.3335, 0.4984, 0.055], ["Ga", 0.5008, 0.834, 0.0548], ["Ga", 0.5004, 0.3332, 0.0553], ["Ga", 0.667, 0.6677, 0.0548], ["Ga", 0.8342, 0.0005, 0.0535], ["Ga", 0.6678, 0.1673, 0.0545], ["Ga", 0.8343, 0.5004, 0.055], ["Ga", 0.9998, 0.8338, 0.0553], ["Ga", 0.9993, 0.3323, 0.0545], ["N", 0.0, 0.5, 0.0684], ["N", 0.1667, 0.8333, 0.0684], ["N", 0.0, 0.0, 0.0684], ["N", 0.1667, 0.3333, 0.0684], ["N", 0.3333, 0.6667, 0.0684], ["N", 0.3333, 0.1667, 0.0684], ["N", 0.5, 0.5, 0.0684], ["N", 0.6667, 0.8333, 0.0684], ["N", 0.5, 0.0, 0.0684], ["N", 0.6667, 0.3333, 0.0684], ["N", 0.8333, 0.6667, 0.0684], ["N", 0.8333, 0.1667, 0.0684], ["Ga", 0.0, 0.5, 0.1098], ["Ga", 0.1667, 0.8333, 0.1098], ["Ga", 0.0, 0.0, 0.1098], ["Ga", 0.1667, 0.3333, 0.1098], ["Ga", 0.3333, 0.6667, 0.1098], ["Ga", 0.3333, 0.1667, 0.1098], ["Ga", 0.5, 0.5, 0.1098], ["Ga", 0.6667, 0.8333, 0.1098], ["Ga", 0.5, 0.0, 0.1098], ["Ga", 0.6667, 0.3333, 0.1098], ["Ga", 0.8333, 0.6667, 0.1098], ["Ga", 0.8333, 0.1667, 0.1098], ["N", 0.1667, 0.6667, 0.1233], ["N", 0.3333, 1.0, 0.1233], ["N", 0.1667, 0.1667, 0.1233], ["N", 0.3333, 0.5, 0.1233], ["N", 0.5, 0.8333, 0.1233], ["N", 0.5, 0.3333, 0.1233], ["N", 0.6667, 0.6667, 0.1233], ["N", 0.8333, 1.0, 0.1233], ["N", 0.6667, 0.1667, 0.1233], ["N", 0.8333, 0.5, 0.1233], ["N", 0.0, 0.8333, 0.1233], ["N", 1.0, 0.3333, 0.1233], ["Ga", 0.1667, 0.6667, 0.1647], ["Ga", 0.3333, 1.0, 0.1647], ["Ga", 0.1667, 0.1667, 0.1647], ["Ga", 0.3333, 0.5, 0.1647], ["Ga", 0.5, 0.8333, 0.1647], ["Ga", 0.5, 0.3333, 0.1647], ["Ga", 0.6667, 0.6667, 0.1647], ["Ga", 0.8333, 1.0, 0.1647], ["Ga", 0.6667, 0.1667, 0.1647], ["Ga", 0.8333, 0.5, 0.1647], ["Ga", 0.0, 0.8333, 0.1647], ["Ga", 1.0, 0.3333, 0.1647], ["N", 0.0, 0.5, 0.1782], ["N", 0.1667, 0.8333, 0.1782], ["N", 0.0, 0.0, 0.1782], ["N", 0.1667, 0.3333, 0.1782], ["N", 0.3333, 0.6667, 0.1782], ["N", 0.3333, 0.1667, 0.1782], ["N", 0.5, 0.5, 0.1782], ["N", 0.6667, 0.8333, 0.1782], ["N", 0.5, 0.0, 0.1782], ["N", 0.6667, 0.3333, 0.1782], ["N", 0.8333, 0.6667, 0.1782], ["N", 0.8333, 0.1667, 0.1782], ["Ga", 0.0, 0.5, 0.2196], ["Ga", 0.1667, 0.8333, 0.2196], ["Ga", 0.0, 0.0, 0.2196], ["Ga", 0.1667, 0.3333, 0.2196], ["Ga", 0.3333, 0.6667, 0.2196], ["Ga", 0.3333, 0.1667, 0.2196], ["Ga", 0.5, 0.5, 0.2196], ["Ga", 0.6667, 0.8333, 0.2196], ["Ga", 0.5, 0.0, 0.2196], ["Ga", 0.6667, 0.3333, 0.2196], ["Ga", 0.8333, 0.6667, 0.2196], ["Ga", 0.8333, 0.1667, 0.2196], ["N", 0.1667, 0.6667, 0.2331], ["N", 0.3333, 1.0, 0.2331], ["N", 0.1667, 0.1667, 0.2331], ["N", 0.3333, 0.5, 0.2331], ["N", 0.5, 0.8333, 0.2331], ["N", 0.5, 0.3333, 0.2331], ["N", 0.6667, 0.6667, 0.2331], ["N", 0.8333, 1.0, 0.2331], ["N", 0.6667, 0.1667, 0.2331], ["N", 0.8333, 0.5, 0.2331], ["N", 0.0, 0.8333, 0.2331], ["N", 1.0, 0.3333, 0.2331], ["H", 0.3333, 1.0, 0.2546], ["H", 0.1667, 0.1667, 0.2546], ["H", 0.3333, 0.5, 0.2546], ["H", 0.5, 0.8333, 0.2546], ["H", 0.6667, 0.6667, 0.2546], ["H", 0.6667, 0.1667, 0.2546], ["H", 0.8333, 0.5, 0.2546], ["H", 0.0, 0.8333, 0.2546], ["H", 1.0, 0.3333, 0.2546], ["Ga", 0.6625, 0.0014, 0.6483], ["Ge", 0.2936, 0.5168, 0.8396], ["Ga", 0.2687, 0.7739, 0.8535], ["O", 0.3451, 0.785, 0.9189], ["Ga", 0.1609, 0.9719, 0.6572], ["O", 0.8232, 0.5036, 0.6703], ["O", 0.5793, 0.8836, 0.8206], ["O", 0.3974, 0.9538, 0.8693], ["O", 0.5492, 0.6381, 0.7386], ["O", 0.8486, 0.9316, 0.8448], ["N", 0.8244, 0.1848, 0.956], ["O", 0.9949, 0.2531, 0.6846], ["O", 0.0846, 0.146, 0.7264], ["Ga", 0.3139, 0.3242, 0.6462], ["Ga", 0.8636, 0.7862, 0.7731], ["Ga", 0.4188, 0.1138, 0.8534], ["Ge", 0.3468, 0.3655, 0.7894], ["O", 0.7198, 0.7373, 0.8024], ["O", 0.345, 0.295, 0.7139], ["O", 0.2591, 0.2067, 0.807], ["Ge", 0.447, 0.6906, 0.7186], ["N", 0.5163, 0.0179, 0.6327], ["Ge", 0.832, 0.1244, 0.7688], ["N", 0.965, 0.8669, 0.8979], ["Ga", 0.1533, 0.023, 0.8912], ["O", 0.5451, 0.5354, 0.9612], ["O", 0.2287, 0.0721, 0.8555], ["O", 0.0553, 0.3898, 0.9121], ["Ga", 0.1853, 0.777, 0.7814], ["O", 0.8391, 0.33, 0.7215], ["O", 0.8931, 0.117, 0.8878], ["O", 0.1506, 0.3159, 0.6301], ["O", 0.7052, 0.5224, 0.9088], ["O", 0.653, 0.3449, 0.629], ["Ga", 0.6449, 0.9693, 0.9348], ["Ga", 0.6644, 0.2102, 0.9442], ["Ge", 0.5284, 0.6598, 0.6519], ["N", 0.1945, 0.8155, 0.7302], ["O", 0.7981, 0.3994, 0.7991], ["O", 0.124, 0.2887, 0.9616], ["O", 0.1617, 0.1818, 0.9074], ["Ge", 0.1334, 0.6269, 0.7234], ["Ga", 0.2944, 0.2602, 0.8443], ["O", 0.632, 0.8252, 0.9582], ["O", 0.492, 0.8633, 0.7277], ["N", 0.089, 0.5756, 0.7661], ["O", 0.9978, 0.9845, 0.6327], ["O", 0.8389, 0.6743, 0.96], ["Ga", 0.7964, 0.4556, 0.7073], ["N", 0.9142, 0.8563, 0.737], ["N", 0.0045, 0.8118, 0.6762], ["O", 0.8456, 0.9878, 0.7862], ["O", 0.4679, 0.117, 0.7283], ["Ga", 0.9917, 0.1403, 0.6517], ["Ge", 0.6764, 0.4963, 0.6504], ["O", 0.5153, 0.1335, 0.8197], ["N", 0.808, 0.0717, 0.7325], ["O", 0.2009, 0.3474, 0.8596], ["O", 0.6729, 0.6392, 0.6721], ["O", 0.2657, 0.4245, 0.678], ["O", 0.0013, 0.7451, 0.7873], ["O", 0.5373, 0.2969, 0.6743], ["O", 0.2564, 0.996, 0.9177], ["O", 0.9645, 0.2782, 0.7832], ["Ge", 0.7424, 0.8993, 0.8162], ["O", 0.0435, 0.5275, 0.6337], ["N", 0.3547, 0.6671, 0.8613], ["O", 0.0393, 0.4978, 0.9612], ["O", 0.1671, 0.1605, 0.6691], ["Ge", 0.6855, 0.5139, 0.9454], ["Ge", 0.5074, 0.711, 0.883], ["Ge", 0.9145, 0.9985, 0.7197], ["Ge", 0.42, 0.1976, 0.7017], ["O", 0.0821, 0.6938, 0.8584], ["O", 0.2458, 0.4104, 0.7683], ["Ga", 0.991, 0.7198, 0.8852], ["Ge", 0.3832, 0.9353, 0.7328], ["Ge", 0.7076, 0.2401, 0.8149], ["O", 0.3381, 0.1738, 0.6299], ["O", 0.5987, 0.6379, 0.8642], ["N", 0.6786, 0.3652, 0.9611], ["N", 0.0252, 0.9762, 0.9582], ["Ga", 0.8393, 0.8135, 0.6585], ["O", 0.2699, 0.5843, 0.7273], ["O", 0.3262, 0.0455, 0.6796], ["N", 0.6514, 0.8881, 0.8941], ["O", 0.4562, 0.2919, 0.867], ["O", 0.0329, 0.6892, 0.9212], ["O", 0.342, 0.2201, 0.9632], ["O", 0.4583, 0.5921, 0.9109], ["Ga", 0.1839, 0.5165, 0.6565], ["O", 0.9495, 0.6057, 0.7254], ["O", 0.8233, 0.6524, 0.6303], ["Ga", 0.1764, 0.1515, 0.946], ["Ge", 0.8266, 0.1896, 0.7029], ["O", 0.1191, 0.6004, 0.6844], ["Ga", 0.4789, 0.9556, 0.803], ["O", 0.7558, 0.2042, 0.8476], ["Ga", 0.4998, 0.1643, 0.6463], ["O", 0.4911, 0.3875, 0.771], ["Ga", 0.9016, 0.5483, 0.7756], ["N", 0.4173, 0.4785, 0.8213], ["Ga", 0.8355, 0.9197, 0.8835], ["Ga", 0.4023, 0.9672, 0.9103], ["O", 0.7584, 0.5898, 0.7649], ["Ga", 0.191, 0.6798, 0.9419], ["O", 0.537, 0.0251, 0.9612], ["Ga", 0.7117, 0.0896, 0.8791], ["O", 0.3724, 0.9243, 0.7707], ["O", 0.6265, 0.4209, 0.72], ["N", 0.6069, 0.1006, 0.9105], ["O", 0.1467, 0.7968, 0.9645], ["O", 0.842, 0.1353, 0.6318], ["Ga", 0.0733, 0.2669, 0.8898], ["O", 0.4744, 0.7091, 0.6827], ["O", 0.6853, 0.1034, 0.6809], ["Ge", 0.015, 0.8195, 0.9428], ["N", 0.4967, 0.4865, 0.6351], ["Ge", 0.1169, 0.4412, 0.7822], ["Ge", 0.9986, 0.3305, 0.9463], ["Ge", 0.5968, 0.5111, 0.7458], ["Ga", 0.021, 0.8014, 0.7155], ["Ga", 0.0132, 0.6581, 0.6565], ["O", 0.1588, 0.4991, 0.8176], ["O", 0.292, 0.8258, 0.8159], ["O", 0.3484, 0.6307, 0.6344], ["Ga", 0.477, 0.6523, 0.9462], ["O", 0.6842, 0.1151, 0.7869], ["N", 0.6695, 0.8298, 0.6366], ["O", 0.7061, 0.5007, 0.8424], ["O", 0.1559, 0.8286, 0.6329], ["Ge", 0.1795, 0.2659, 0.6996], ["Ga", 0.6176, 0.5836, 0.826], ["O", 0.3205, 0.6367, 0.9636], ["O", 0.874, 0.9749, 0.6826], ["Ga", 0.6114, 0.4717, 0.8755]]}, "structure_after_r2scan": {"lattice_angstrom": [[9.567, 5.524, 0.0], [-9.567, 5.524, 0.0], [0.0, 0.0, 47.318]], "sites_fractional": [["Ga", 0.0057, 0.5031, 0.5947], ["Ga", 0.168, 0.8334, 0.5944], ["Ga", 0.9983, 0.9955, 0.5931], ["Ga", 0.162, 0.3301, 0.5906], ["Ga", 0.3354, 0.6642, 0.5948], ["Ga", 0.3328, 0.166, 0.5906], ["Ga", 0.4983, 0.4965, 0.5931], ["Ga", 0.668, 0.833, 0.5953], ["Ga", 0.4993, 0.9997, 0.5941], ["Ga", 0.6687, 0.335, 0.5907], ["Ga", 0.8332, 0.6655, 0.5915], ["Ga", 0.8332, 0.1643, 0.5929], ["N", 0.1716, 0.6683, 0.5804], ["N", 0.3323, 0.9985, 0.5793], ["N", 0.1634, 0.1628, 0.5788], ["N", 0.3323, 0.4974, 0.5794], ["N", 0.5006, 0.8314, 0.5807], ["N", 0.4997, 0.3337, 0.578], ["N", 0.6645, 0.6653, 0.5798], ["N", 0.8327, 0.9967, 0.5795], ["N", 0.6691, 0.1675, 0.5791], ["N", 0.8394, 0.5012, 0.5794], ["N", 0.0006, 0.8317, 0.5793], ["N", 0.997, 0.3342, 0.5796], ["Ga", 0.1678, 0.6672, 0.5389], ["Ga", 0.3333, 0.9991, 0.5383], ["Ga", 0.1658, 0.1656, 0.5377], ["Ga", 0.3338, 0.5005, 0.5382], ["Ga", 0.5001, 0.833, 0.5391], ["Ga", 0.4999, 0.3339, 0.5374], ["Ga", 0.666, 0.667, 0.5385], ["Ga", 0.8328, 0.9989, 0.5384], ["Ga", 0.6669, 0.1663, 0.5382], ["Ga", 0.835, 0.5003, 0.5381], ["Ga", 0.0007, 0.8336, 0.5382], ["Ga", 0.9987, 0.3337, 0.5382], ["N", 0.0, 0.5, 0.5245], ["N", 0.1667, 0.8333, 0.5245], ["N", 0.0, 0.0, 0.5245], ["N", 0.1667, 0.3333, 0.5245], ["N", 0.3333, 0.6667, 0.5245], ["N", 0.3333, 0.1667, 0.5245], ["N", 0.5, 0.5, 0.5245], ["N", 0.6667, 0.8333, 0.5245], ["N", 0.5, 0.0, 0.5245], ["N", 0.6667, 0.3333, 0.5245], ["N", 0.8333, 0.6667, 0.5245], ["N", 0.8333, 0.1667, 0.5245], ["Ga", 0.0, 0.5, 0.4832], ["Ga", 0.1667, 0.8333, 0.4832], ["Ga", 0.0, 0.0, 0.4832], ["Ga", 0.1667, 0.3333, 0.4832], ["Ga", 0.3333, 0.6667, 0.4832], ["Ga", 0.3333, 0.1667, 0.4832], ["Ga", 0.5, 0.5, 0.4832], ["Ga", 0.6667, 0.8333, 0.4832], ["Ga", 0.5, 0.0, 0.4832], ["Ga", 0.6667, 0.3333, 0.4832], ["Ga", 0.8333, 0.6667, 0.4832], ["Ga", 0.8333, 0.1667, 0.4832], ["N", 0.1667, 0.6667, 0.4697], ["N", 0.3333, 1.0, 0.4697], ["N", 0.1667, 0.1667, 0.4697], ["N", 0.3333, 0.5, 0.4697], ["N", 0.5, 0.8333, 0.4697], ["N", 0.5, 0.3333, 0.4697], ["N", 0.6667, 0.6667, 0.4697], ["N", 0.8333, 1.0, 0.4697], ["N", 0.6667, 0.1667, 0.4697], ["N", 0.8333, 0.5, 0.4697], ["N", 0.0, 0.8333, 0.4697], ["N", 1.0, 0.3333, 0.4697], ["Ga", 0.1667, 0.6667, 0.4283], ["Ga", 0.3333, 1.0, 0.4283], ["Ga", 0.1667, 0.1667, 0.4283], ["Ga", 0.3333, 0.5, 0.4283], ["Ga", 0.5, 0.8333, 0.4283], ["Ga", 0.5, 0.3333, 0.4283], ["Ga", 0.6667, 0.6667, 0.4283], ["Ga", 0.8333, 1.0, 0.4283], ["Ga", 0.6667, 0.1667, 0.4283], ["Ga", 0.8333, 0.5, 0.4283], ["Ga", 0.0, 0.8333, 0.4283], ["Ga", 1.0, 0.3333, 0.4283], ["N", 0.0, 0.5, 0.4148], ["N", 0.1667, 0.8333, 0.4148], ["N", 0.0, 0.0, 0.4148], ["N", 0.1667, 0.3333, 0.4148], ["N", 0.3333, 0.6667, 0.4148], ["N", 0.3333, 0.1667, 0.4148], ["N", 0.5, 0.5, 0.4148], ["N", 0.6667, 0.8333, 0.4148], ["N", 0.5, 0.0, 0.4148], ["N", 0.6667, 0.3333, 0.4148], ["N", 0.8333, 0.6667, 0.4148], ["N", 0.8333, 0.1667, 0.4148], ["Ga", 0.0, 0.5, 0.3734], ["Ga", 0.1667, 0.8333, 0.3734], ["Ga", 0.0, 0.0, 0.3734], ["Ga", 0.1667, 0.3333, 0.3734], ["Ga", 0.3333, 0.6667, 0.3734], ["Ga", 0.3333, 0.1667, 0.3734], ["Ga", 0.5, 0.5, 0.3734], ["Ga", 0.6667, 0.8333, 0.3734], ["Ga", 0.5, 0.0, 0.3734], ["Ga", 0.6667, 0.3333, 0.3734], ["Ga", 0.8333, 0.6667, 0.3734], ["Ga", 0.8333, 0.1667, 0.3734], ["N", 0.1667, 0.6667, 0.3599], ["N", 0.3333, 1.0, 0.3599], ["N", 0.1667, 0.1667, 0.3599], ["N", 0.3333, 0.5, 0.3599], ["N", 0.5, 0.8333, 0.3599], ["N", 0.5, 0.3333, 0.3599], ["N", 0.6667, 0.6667, 0.3599], ["N", 0.8333, 1.0, 0.3599], ["N", 0.6667, 0.1667, 0.3599], ["N", 0.8333, 0.5, 0.3599], ["N", 0.0, 0.8333, 0.3599], ["N", 1.0, 0.3333, 0.3599], ["H", 0.3333, 1.0, 0.3383], ["H", 0.1667, 0.1667, 0.3383], ["H", 0.3333, 0.5, 0.3383], ["H", 0.5, 0.8333, 0.3383], ["H", 0.6667, 0.6667, 0.3383], ["H", 0.6667, 0.1667, 0.3383], ["H", 0.8333, 0.5, 0.3383], ["H", 0.0, 0.8333, 0.3383], ["H", 1.0, 0.3333, 0.3383], ["Ga", 0.0056, 0.5053, 0.001], ["Ga", 0.1693, 0.8371, 0.003], ["Ga", 0.001, 0.9968, 0.9978], ["Ga", 0.1663, 0.3303, 0.0008], ["Ga", 0.3329, 0.6653, 0.0021], ["Ga", 0.3356, 0.1728, 0.9991], ["Ga", 0.5052, 0.4983, 0.0011], ["Ga", 0.6634, 0.8364, 0.9974], ["Ga", 0.5047, 0.0051, 0.0005], ["Ga", 0.6703, 0.3388, 1.0], ["Ga", 0.837, 0.6713, 0.0007], ["Ga", 0.8346, 0.1725, 0.9975], ["N", 0.1702, 0.6695, 0.015], ["N", 0.3373, 0.0058, 0.0131], ["N", 0.164, 0.164, 0.0138], ["N", 0.3367, 0.4977, 0.0131], ["N", 0.5, 0.8347, 0.0135], ["N", 0.5038, 0.3354, 0.0145], ["N", 0.6694, 0.6725, 0.0127], ["N", 0.8327, 0.0014, 0.0108], ["N", 0.6709, 0.1726, 0.0138], ["N", 0.8389, 0.506, 0.0135], ["N", 0.0001, 0.8341, 0.0145], ["N", 0.0024, 0.3364, 0.0137], ["Ga", 0.1668, 0.6666, 0.0557], ["Ga", 0.3348, 0.0019, 0.0547], ["Ga", 0.166, 0.1657, 0.0546], ["Ga", 0.3335, 0.4988, 0.0549], ["Ga", 0.5008, 0.8341, 0.0548], ["Ga", 0.5003, 0.3331, 0.0551], ["Ga", 0.6673, 0.6684, 0.0545], ["Ga", 0.8334, 0.0004, 0.0533], ["Ga", 0.668, 0.168, 0.0546], ["Ga", 0.8339, 0.5006, 0.0549], ["Ga", 0.9994, 0.8338, 0.0553], ["Ga", 0.9997, 0.333, 0.0547], ["N", 0.0, 0.5, 0.0684], ["N", 0.1667, 0.8333, 0.0684], ["N", 0.0, 0.0, 0.0684], ["N", 0.1667, 0.3333, 0.0684], ["N", 0.3333, 0.6667, 0.0684], ["N", 0.3333, 0.1667, 0.0684], ["N", 0.5, 0.5, 0.0684], ["N", 0.6667, 0.8333, 0.0684], ["N", 0.5, 0.0, 0.0684], ["N", 0.6667, 0.3333, 0.0684], ["N", 0.8333, 0.6667, 0.0684], ["N", 0.8333, 0.1667, 0.0684], ["Ga", 0.0, 0.5, 0.1098], ["Ga", 0.1667, 0.8333, 0.1098], ["Ga", 0.0, 0.0, 0.1098], ["Ga", 0.1667, 0.3333, 0.1098], ["Ga", 0.3333, 0.6667, 0.1098], ["Ga", 0.3333, 0.1667, 0.1098], ["Ga", 0.5, 0.5, 0.1098], ["Ga", 0.6667, 0.8333, 0.1098], ["Ga", 0.5, 0.0, 0.1098], ["Ga", 0.6667, 0.3333, 0.1098], ["Ga", 0.8333, 0.6667, 0.1098], ["Ga", 0.8333, 0.1667, 0.1098], ["N", 0.1667, 0.6667, 0.1233], ["N", 0.3333, 1.0, 0.1233], ["N", 0.1667, 0.1667, 0.1233], ["N", 0.3333, 0.5, 0.1233], ["N", 0.5, 0.8333, 0.1233], ["N", 0.5, 0.3333, 0.1233], ["N", 0.6667, 0.6667, 0.1233], ["N", 0.8333, 1.0, 0.1233], ["N", 0.6667, 0.1667, 0.1233], ["N", 0.8333, 0.5, 0.1233], ["N", 0.0, 0.8333, 0.1233], ["N", 1.0, 0.3333, 0.1233], ["Ga", 0.1667, 0.6667, 0.1647], ["Ga", 0.3333, 1.0, 0.1647], ["Ga", 0.1667, 0.1667, 0.1647], ["Ga", 0.3333, 0.5, 0.1647], ["Ga", 0.5, 0.8333, 0.1647], ["Ga", 0.5, 0.3333, 0.1647], ["Ga", 0.6667, 0.6667, 0.1647], ["Ga", 0.8333, 1.0, 0.1647], ["Ga", 0.6667, 0.1667, 0.1647], ["Ga", 0.8333, 0.5, 0.1647], ["Ga", 0.0, 0.8333, 0.1647], ["Ga", 1.0, 0.3333, 0.1647], ["N", 0.0, 0.5, 0.1782], ["N", 0.1667, 0.8333, 0.1782], ["N", 0.0, 0.0, 0.1782], ["N", 0.1667, 0.3333, 0.1782], ["N", 0.3333, 0.6667, 0.1782], ["N", 0.3333, 0.1667, 0.1782], ["N", 0.5, 0.5, 0.1782], ["N", 0.6667, 0.8333, 0.1782], ["N", 0.5, 0.0, 0.1782], ["N", 0.6667, 0.3333, 0.1782], ["N", 0.8333, 0.6667, 0.1782], ["N", 0.8333, 0.1667, 0.1782], ["Ga", 0.0, 0.5, 0.2196], ["Ga", 0.1667, 0.8333, 0.2196], ["Ga", 0.0, 0.0, 0.2196], ["Ga", 0.1667, 0.3333, 0.2196], ["Ga", 0.3333, 0.6667, 0.2196], ["Ga", 0.3333, 0.1667, 0.2196], ["Ga", 0.5, 0.5, 0.2196], ["Ga", 0.6667, 0.8333, 0.2196], ["Ga", 0.5, 0.0, 0.2196], ["Ga", 0.6667, 0.3333, 0.2196], ["Ga", 0.8333, 0.6667, 0.2196], ["Ga", 0.8333, 0.1667, 0.2196], ["N", 0.1667, 0.6667, 0.2331], ["N", 0.3333, 1.0, 0.2331], ["N", 0.1667, 0.1667, 0.2331], ["N", 0.3333, 0.5, 0.2331], ["N", 0.5, 0.8333, 0.2331], ["N", 0.5, 0.3333, 0.2331], ["N", 0.6667, 0.6667, 0.2331], ["N", 0.8333, 1.0, 0.2331], ["N", 0.6667, 0.1667, 0.2331], ["N", 0.8333, 0.5, 0.2331], ["N", 0.0, 0.8333, 0.2331], ["N", 1.0, 0.3333, 0.2331], ["H", 0.3333, 1.0, 0.2546], ["H", 0.1667, 0.1667, 0.2546], ["H", 0.3333, 0.5, 0.2546], ["H", 0.5, 0.8333, 0.2546], ["H", 0.6667, 0.6667, 0.2546], ["H", 0.6667, 0.1667, 0.2546], ["H", 0.8333, 0.5, 0.2546], ["H", 0.0, 0.8333, 0.2546], ["H", 1.0, 0.3333, 0.2546], ["Ga", 0.6597, 0.0052, 0.6486], ["Ge", 0.2758, 0.5178, 0.8399], ["Ga", 0.2558, 0.777, 0.8526], ["O", 0.3631, 0.82, 0.9226], ["Ga", 0.153, 0.9727, 0.6575], ["O", 0.8163, 0.5044, 0.6707], ["O", 0.5667, 0.8847, 0.821], ["O", 0.3784, 0.958, 0.869], ["O", 0.5402, 0.6427, 0.7388], ["O", 0.8316, 0.9263, 0.8462], ["N", 0.839, 0.207, 0.9578], ["O", 0.9895, 0.2568, 0.6851], ["O", 0.0801, 0.1506, 0.7265], ["Ga", 0.3094, 0.3268, 0.6462], ["Ga", 0.854, 0.7908, 0.7735], ["Ga", 0.3984, 0.1149, 0.8515], ["Ge", 0.332, 0.3671, 0.7893], ["O", 0.706, 0.7359, 0.8031], ["O", 0.3398, 0.301, 0.7134], ["O", 0.2466, 0.2078, 0.8066], ["Ge", 0.4385, 0.694, 0.7184], ["N", 0.5128, 0.0202, 0.6329], ["Ge", 0.8227, 0.1261, 0.7697], ["N", 0.9501, 0.8653, 0.8986], ["Ga", 0.133, 0.0262, 0.8903], ["O", 0.5434, 0.5279, 0.9609], ["O", 0.2091, 0.0742, 0.8547], ["O", 0.0492, 0.3979, 0.9121], ["Ga", 0.1768, 0.783, 0.7804], ["O", 0.834, 0.3359, 0.7217], ["O", 0.8783, 0.1172, 0.8877], ["O", 0.147, 0.3143, 0.6296], ["O", 0.6999, 0.5246, 0.9079], ["O", 0.6485, 0.348, 0.629], ["Ga", 0.5669, 0.9232, 0.9324], ["Ga", 0.6739, 0.2052, 0.9446], ["Ge", 0.5253, 0.6621, 0.6521], ["N", 0.1855, 0.819, 0.7312], ["O", 0.7924, 0.4026, 0.7984], ["O", 0.134, 0.304, 0.9612], ["O", 0.1463, 0.1845, 0.9073], ["Ge", 0.1236, 0.6302, 0.7239], ["Ga", 0.2788, 0.2649, 0.844], ["O", 0.6152, 0.8161, 0.9574], ["O", 0.4841, 0.8681, 0.7262], ["N", 0.0778, 0.5774, 0.7658], ["O", 0.9946, 0.9876, 0.633], ["O", 0.8389, 0.6747, 0.9592], ["Ga", 0.7876, 0.459, 0.7077], ["N", 0.9064, 0.8608, 0.7374], ["N", 0.9963, 0.8142, 0.6765], ["O", 0.8329, 0.9873, 0.7874], ["O", 0.4587, 0.1207, 0.7287], ["Ga", 0.9899, 0.1459, 0.6516], ["Ge", 0.672, 0.4994, 0.6504], ["O", 0.5037, 0.1379, 0.8192], ["N", 0.8038, 0.0781, 0.7333], ["O", 0.1805, 0.3478, 0.8592], ["O", 0.6684, 0.6419, 0.6723], ["O", 0.258, 0.4293, 0.6777], ["O", 0.9921, 0.7487, 0.787], ["O", 0.5318, 0.2962, 0.6748], ["O", 0.238, 0.0021, 0.9171], ["O", 0.9564, 0.2768, 0.7852], ["Ge", 0.7289, 0.8976, 0.8172], ["O", 0.0409, 0.5316, 0.6341], ["N", 0.3388, 0.6683, 0.8618], ["O", 0.0456, 0.5142, 0.9616], ["O", 0.1627, 0.1656, 0.6695], ["Ge", 0.6866, 0.5103, 0.9447], ["Ge", 0.4938, 0.7077, 0.8823], ["Ge", 0.9091, 0.0041, 0.7203], ["Ge", 0.4105, 0.1989, 0.7017], ["O", 0.0693, 0.6962, 0.8579], ["O", 0.2334, 0.415, 0.7683], ["Ga", 0.9822, 0.7228, 0.8855], ["Ge", 0.3751, 0.9389, 0.7326], ["Ge", 0.6973, 0.2463, 0.8153], ["O", 0.3355, 0.1764, 0.6301], ["O", 0.5839, 0.632, 0.8641], ["N", 0.6761, 0.3608, 0.9602], ["N", 0.0226, 0.9808, 0.9583], ["Ga", 0.8338, 0.8193, 0.6593], ["O", 0.2618, 0.5891, 0.7272], ["O", 0.3146, 0.0441, 0.6807], ["N", 0.631, 0.884, 0.8937], ["O", 0.4383, 0.2899, 0.8673], ["O", 0.0425, 0.7017, 0.9206], ["O", 0.3379, 0.2168, 0.9624], ["O", 0.4384, 0.5891, 0.9105], ["Ga", 0.1829, 0.5285, 0.6574], ["O", 0.9401, 0.61, 0.7256], ["O", 0.8212, 0.6524, 0.6306], ["Ga", 0.1719, 0.1563, 0.9457], ["Ge", 0.8216, 0.1948, 0.7034], ["O", 0.1126, 0.6073, 0.6849], ["Ga", 0.472, 0.9609, 0.8028], ["O", 0.7418, 0.2051, 0.8479], ["Ga", 0.4978, 0.1681, 0.6461], ["O", 0.4814, 0.3958, 0.7719], ["Ga", 0.8925, 0.5542, 0.7751], ["N", 0.3984, 0.4764, 0.8219], ["Ga", 0.8182, 0.9188, 0.885], ["Ga", 0.3915, 0.9919, 0.9087], ["O", 0.7482, 0.5944, 0.7651], ["Ga", 0.1952, 0.6924, 0.9432], ["O", 0.5409, 0.0282, 0.9624], ["Ga", 0.6984, 0.092, 0.8798], ["O", 0.3684, 0.9247, 0.7703], ["O", 0.6185, 0.425, 0.7205], ["N", 0.5936, 0.104, 0.9106], ["O", 0.1485, 0.8078, 0.9647], ["O", 0.839, 0.1376, 0.6318], ["Ga", 0.057, 0.2694, 0.89], ["O", 0.4662, 0.7092, 0.6825], ["O", 0.6815, 0.1075, 0.6812], ["Ge", 0.0146, 0.8266, 0.9426], ["N", 0.4934, 0.489, 0.6352], ["Ge", 0.1031, 0.4436, 0.7824], ["Ge", 0.0059, 0.3466, 0.9472], ["Ge", 0.587, 0.5149, 0.746], ["Ga", 0.0123, 0.8054, 0.7159], ["Ga", 0.0038, 0.6606, 0.6565], ["O", 0.1457, 0.5068, 0.8175], ["O", 0.2823, 0.8334, 0.8156], ["O", 0.3452, 0.6338, 0.6342], ["Ga", 0.4711, 0.6367, 0.9466], ["O", 0.6749, 0.1187, 0.7877], ["N", 0.6671, 0.8324, 0.637], ["O", 0.6831, 0.4879, 0.8412], ["O", 0.1487, 0.8308, 0.6331], ["Ge", 0.173, 0.2717, 0.6998], ["Ga", 0.6002, 0.5785, 0.8255], ["O", 0.3201, 0.6405, 0.963], ["O", 0.8687, 0.9799, 0.6831], ["Ga", 0.5974, 0.4669, 0.8753]]}, "definitions": "The barrier for holes is the channel's valence edge less the insulator's, and that for electrons is the insulator's conduction edge less the channel's. By our own rule, the glass's valence edge passes over one filled level for every 20 anions, which in oxides usually puts it 0.2 to 0.7 eV under the highest, and with nitrogen can put it further. Its conduction edge passes over up to as many empty levels that are spread over fewer than ten atoms.", "run_times": ["r²SCAN and HSE06 on the channel's crystal (4 atoms): 11 s on 16 vCPUs (Intel Xeon).", "melt, quench and vibrations of the glass with PET-MAD, 6 runs (122 atoms): 2,228 to 2,553 s each on 4 vCPUs (AMD EPYC).", "r²SCAN relaxation of the glass in the DFT code, 6 runs (122 atoms): 348 to 610 s each on 16 vCPUs (Intel Xeon).", "levels of the glass in the DFT code, once with HSE06 and twice with dielectric-dependent PBE0, 6 runs (122 atoms): 679 to 1,600 s each on 16 vCPUs (Intel Xeon).", "melt and quench of the insulator on the channel with PET-MAD, 10 runs (304 atoms): 1,216 to 1,947 s each on 16 vCPUs (AMD EPYC).", "r²SCAN relaxation of the stack in the DFT code, 10 runs (394 atoms): 496 to 2,121 s each on 16 vCPUs (Intel Xeon)."]}